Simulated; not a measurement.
{"formula": "(Cl2)(AsF6)", "space_group": "C2/m", "property": "relaxed structure and formation energy", "method": {"name": "r²SCAN+rVV10", "program": "dft", "known_error": "On crystals of molecules or chains in our tests, it missed measured formation enthalpies by 0.07 eV per atom and volumes by 3% on average; but in 131 F-rich crystals, r²SCAN+rVV10, mostly without a U, made every volume smaller than the measured one, by 6% on average. Its competing phases and elements may have used any of our builds. Put on one zero, their energies agreed within 0.13 meV per atom in nine of ten, but about one magnetic run in fifty ended in another state."}, "notes": ["A learned potential took the relaxation's first steps, and DFT finished it. No distortion of lower symmetry was looked for, except any that an order of spins or orbitals brings, so the crystal may be unstable against one.", "The hull is built from a list of measured and predicted phases of these elements, in the same method. Most of those were relaxed by a learned potential and then loosely by DFT, which in a few left the potential's cell as it was.", "The cohesive energy is relative to free atoms, and not to free molecules.", "A label such as F1 counts that element's sites, in the structure's order.", "The formation energy is relative to grey As, Cl₂ molecules and F₂ molecules.", "Our list of phases has no other structure of this formula, so none was compared."], "caution": "Some of these results are doubtful; see the notes after them.", "structure": {"cell": {"a": 10.859, "b": 9.437, "c": 5.411, "beta": 103.29}, "sites": [["As", "4i", 0.192, 0, 0.3944], ["Cl", "8j", 0.0773, 0.3589, 0.9413], ["F", "4i", 0.0346, 0, 0.2497], ["F", "4i", 0.3557, 0, 0.5231], ["F", "8j", 0.173, 0.1329, 0.5988], ["F", "8j", 0.2195, 0.1276, 0.1713]], "relaxed_in": "r²SCAN+rVV10", "before_relaxation": {"source": "a guess, made by putting other elements into another crystal's structure, and relaxing or resizing it with learned potentials", "space_group": "C2/m", "cell": {"a": 11.164, "b": 9.529, "c": 5.604, "beta": 102.25}, "sites": [["As", "4i", 0.1911, 0, 0.3959], ["Cl", "8j", 0.0718, 0.3577, 0.9295], ["F", "4i", 0.0417, 0, 0.2372], ["F", "4i", 0.3467, 0, 0.5427], ["F", "8j", 0.161, 0.1325, 0.5841], ["F", "8j", 0.2281, 0.1271, 0.1913]]}}, "values": {"formation_energy_eV_per_atom": -1.687, "energy_above_hull_meV_per_atom": 9, "cohesive_energy_eV_per_atom": 2.91, "band_gap_eV": 0.6, "gap_is_direct": false, "least_direct_gap_eV": 0.68, "density_g_per_cm3": 3.2, "volume_Å3_per_atom": 14.99, "magnetic_order": "none", "dimensions_of_bonding": 0, "is_polar": false, "nearest_neighbours_Å": {"As–F": 1.71, "Cl–Cl": 1.93}, "neighbours": {"As": "6 F at 1.71 to 1.78 Å [AsF₆ octahedron, angles 85 to 94°]", "Cl": "1 Cl at 1.93 Å", "F1": "1 As at 1.71 Å", "F2": "1 As at 1.75 Å", "F3": "1 As at 1.72 Å", "F4": "1 As at 1.78 Å"}, "lowest_mixture_of_other_formulas": [{"formula": "(Cl3)(AsF6)", "space_group": "P-1", "share_of_atoms": 0.694, "formation_energy_eV_per_atom": -1.563, "structure_is_by_analogy": true}, {"formula": "AsF5", "space_group": "P6_3/mmc", "share_of_atoms": 0.167, "formation_energy_eV_per_atom": -2.247, "structure_is_from": "the Materials Project"}, {"formula": "(ClF2)(AsF6)", "space_group": "C2/c", "share_of_atoms": 0.139, "formation_energy_eV_per_atom": -1.695, "structure_is_from": "the Materials Project"}], "energy_above_that_mixture_meV_per_atom": 9}, "notes_on_the_results": {"notes": ["With a gap as narrow as this crystal's, r²SCAN+rVV10 can put the wrong valley lowest, as it does in Ge.", "The strongest bonds, judged by their lengths, form separate AsF₆ and Cl₂ groups, and the shortest contact between those is Cl–F at 2.42 Å.", "No moments survive from a start with parallel spins.", "The band gap is indirect, from the zone-boundary point k = (0, 0, 0.5) to the zone-boundary point k = (1, 0, 0). The least direct gap lies at the zone-boundary point k = (1, 0, −0.5). Here k is in the reciprocal axes of the conventional cell.", "In our tests on crystals of molecules, so narrow a gap in r²SCAN+rVV10 was typically 25 to 40% narrower than HSE06's, which may itself be too narrow."]}, "run_times": {"relaxation_and_ground_state": ["The learned potential PET-MAD, first guess at the structure, which DFT may not use (18 atoms): 15 s on 4 vCPUs (Intel Xeon).", "r²SCAN+rVV10 single point (18 atoms, 32 k-points, spin-polarised): 26 s on 4 vCPUs (Intel Xeon).", "r²SCAN+rVV10 relaxation, 2 runs (18 atoms): 15 s (144 k-points, 2 steps) and 18 s (64 k-points, 10 steps) on 16 vCPUs (Intel Xeon).", "r²SCAN+rVV10 single point with band energies, 2 runs (18 atoms, 90 k-points): 18 s (bands at 47 k-points) and 29 s (bands at 151 k-points) on 16 vCPUs (Intel Xeon).", "Together these used 24 vCPU-minutes."]}}